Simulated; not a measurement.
{"formula": "Ba4SI4", "space_group": "C2/m", "property": "electric field gradients and quadrupole couplings", "method": {"name": "r²SCAN+rVV10", "program": "dft", "known_error": "In our tests on 74 crystals, 83 quadrupole couplings of various elements lay typically 10% from the measured ones, and within 25% four times in five, though small ones can be far off."}, "notes": ["The gradients are for atoms at rest. Vzz is the tensor's principal value of largest size. A coupling is the size of eQVzz/h, for the isotope's tabulated quadrupole moment Q (Stone, IAEA, INDC(NDS)-0833, 2021). A site's number counts its element's sites in the structure's order.", "Spin–orbit coupling is left out, which can move the gradients at and beside I. In our tests it moved some heavy elements' by next to nothing, and Bi's in Bi₂Se₃ by over half."], "caution": "Some of these results are doubtful; see the notes after them.", "structure": {"cell": {"a": 15.642, "b": 4.739, "c": 11.693, "beta": 119.9}, "sites": [["Ba", "4i", 0.185, 0, 0.282], ["Ba", "4i", 0.4097, 0, 0.0838], ["S", "2a", 0, 0, 0], ["I", "4i", 0.1854, 0, 0.7864], ["I", "4i", 0.4042, 0, 0.5886]], "relaxed_in": "r²SCAN+rVV10", "starting_structure": "a calculated one from the Alexandria database"}, "values": {"sites": {"Ba1": {"Vzz_1e21_V_per_m2": -3.92, "asymmetry": 0.03, "isotope": "137Ba", "quadrupole_coupling_size_MHz": 22.4, "highest_NQR_line_MHz": 11.2}, "Ba2": {"Vzz_1e21_V_per_m2": 3.15, "asymmetry": 0.55, "isotope": "137Ba", "quadrupole_coupling_size_MHz": 18.0, "highest_NQR_line_MHz": 9.43}, "S": {"Vzz_1e21_V_per_m2": -0.19, "asymmetry": 0.08, "isotope": "33S", "quadrupole_coupling_size_MHz": 0.324, "highest_NQR_line_MHz": 0.162}, "I1": {"Vzz_1e21_V_per_m2": -5.05, "asymmetry": 0.41, "Vzz_axis": "towards a neighbouring Ba", "isotope": "127I", "quadrupole_coupling_size_MHz": 84.1, "highest_NQR_line_MHz": 24.5}, "I2": {"Vzz_1e21_V_per_m2": 5.27, "asymmetry": 0.31, "Vzz_axis": "towards a neighbouring Ba", "isotope": "127I", "quadrupole_coupling_size_MHz": 87.6, "highest_NQR_line_MHz": 25.8}}}, "ground_state": {"method": "r²SCAN+rVV10", "program": "dft", "energy_above_hull_meV_per_atom": 32, "magnetic_order": "none"}, "notes_on_the_results": {"notes": ["By Löwdin's projections, I1's p orbital along the axis of Vzz holds 1.79 electrons, and the two across it 1.74 each on average; I2's p orbital along the axis of Vzz holds 1.73 electrons, and the two across it 1.79 each on average. These counts move charge from anions to cations, so they compare only between sites with like neighbours, and to about 0.03 electron. In our tests an imbalance of under 0.2 electron followed the gradient poorly.", "At Ba1, Ba2 and S, a coarser mesh of k-points may change the gradient by up to a quarter, or by 0.04 × 10²¹ V/m² where it is small."]}, "run_times": {"this_property": ["r²SCAN+rVV10 single point with electric field gradients, 2 runs (9 atoms): 24 s (1,152 k-points) and 38 s (525 k-points) on 16 vCPUs.", "r²SCAN+rVV10 single point (9 atoms, 288 k-points): 35 s on 16 vCPUs (Intel Xeon).", "Together these used 26 vCPU-minutes."]}}